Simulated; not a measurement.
{"formula": "LaCoAl", "space_group": "P2_1/c", "property": "orbital make-up of the electronic states", "method": {"name": "r²SCAN, with Löwdin's projections of the states", "program": "our DFT code", "known_error": "In our tests on 61 crystals, our DFT code and VASP agreed within 0.05 eV on a centre and 1 point on a share nine times in ten, but another choice of orbitals often changes a share by 10 to 60% of itself, and typically moves a centre by 0.1 eV, or by 0.3 for an early metal's d and 0.7 for a metal's p."}, "notes": ["Our DFT code projects the states on free atoms' orbitals, made orthogonal by Löwdin's method, and our own script averages over energy, so counts and shares are approximate.", "A shell's centre is the mean energy of the middle 80% of its filled states, over all its element's atoms, and its marks are the means around their 10% and 90% points. Its count includes its share of the bonds, so a formally empty shell has one too.", "Energies are from the Fermi level, and states are counted down to −12 eV, or −17 for La 5d and Al 3p. A shell may have gaps between its marks, so its centre is a mean and needn't be a level. Weight in a distant band can pull a mark far out, and the centre too.", "Densities of states are of both spins, and are converged to about 5%, except beside narrow peaks and in dips. Those at the Fermi level are averaged over about 0.1 eV, so beside a steep edge they take in its tail.", "The rest of the states lies in shells that aren't named, such as most elements' outer s, or in no orbital, as between the atoms. Most metals' empty p shells aren't projected on, so their neighbours' counts and shares take in part of that weight.", "The d shell of La is wide enough to take in part of the neighbours' states, so its weight in the filled states and at the Fermi level can be too high.", "The f shell of La is empty in the free atom, so its count is mixed in from other states, and its weight in the filled states and at the Fermi level depends much on the projection.", "The remaining notes are on the crystal's structure and ground state.", "r²SCAN puts the magnetic metals Cr, Fe and Co too low in energy beside many of their compounds, so one that has been made can seem unstable, most of all where that element is among its competing phases."], "caution": "The crystal's structure or ground state is in some doubt; see the notes after the results.", "structure": {"cell": {"a": 6.116, "b": 6.1, "c": 8.735, "beta": 129.16}, "sites": [["La", "4e", 0.1727, 0.1392, 0.3937], ["Co", "4e", 0.3411, 0.6384, 0.3452], ["Al", "4e", 0.3531, 0.6371, 0.6283]], "relaxed_in": "r²SCAN", "starting_structure": "a calculated one from the Alexandria database"}, "values": {"filled_shells": {"La 5d": {"electrons_per_atom": 2.4, "centre_eV": -2.18, "lower_mark_eV": -5.0, "upper_mark_eV": -0.5}, "La 4f": {"electrons_per_atom": 0.3, "centre_eV": -1.31, "lower_mark_eV": -2.7, "upper_mark_eV": -0.3}, "Co 3d": {"electrons_per_atom": 8.0, "centre_eV": -1.62, "lower_mark_eV": -2.6, "upper_mark_eV": -0.7}, "Al 3p": {"electrons_per_atom": 2.1, "centre_eV": -2.08, "lower_mark_eV": -5.5, "upper_mark_eV": -0.4}}, "states_at_the_fermi_level_per_eV_per_atom": 0.59, "mean_states_per_eV_per_atom_in_ranges_from_the_fermi_level": {"−1.5 to 0 eV": 1.22, "−0.3 to 0 eV": 0.69, "0 to 0.3 eV": 0.56, "0 to 1.5 eV": 0.55}, "shares_at_the_fermi_level_percent": {"Co 3d": 33, "Al 3p": 29, "La 5d": 23, "La 4f": 4, "the rest": 11}, "states_at_the_fermi_level_per_eV_per_atom_of_its_element": {"La 5d": 0.41, "La 4f": 0.079, "Co 3d": 0.58, "Al 3p": 0.52}}, "ground_state": {"method": "r²SCAN", "program": "our DFT code", "energy_above_hull_meV_per_atom": 64, "magnetic_order": "none"}, "notes_on_the_results": {"notes": ["Within 1.5 eV of the Fermi level the density of states, per eV and atom and averaged over about 0.1 eV, is highest (2.08) at −1.40 eV. It stays above half of that from −2.73 to −0.88 eV, which reaches beyond those 1.5 eV. Within 1.5 eV of the Fermi level it is lowest (0.36) at +0.70 eV.", "The remaining notes are on the crystal's structure and ground state.", "Another structure of this formula, one built by analogy with a form of CeCoAl, in space group C2/m, lies 11 meV per atom below the crystal."]}, "run_times": {"this_property": ["Our DFT code, r²SCAN single point with density of states (12 atoms, 6×6×6 k-mesh, 1,210-point k-mesh for the density of states): 52 s on 16 vCPUs (Intel Xeon)."]}}